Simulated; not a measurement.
{"formula": "RbNa2YI6", "space_group": "C2", "property": "Bader charges", "method": {"name": "r²SCAN+rVV10, with Bader's analysis of the density", "program": "our DFT code", "known_error": "In our tests on over 100 crystals, our DFT code's and VASP's mean charges of an element differed by 0.01 e in the median, and by about 0.3 e at most, in perchlorates, where our DFT code's match a calculation with all the electrons."}, "notes": ["A Bader charge is not an oxidation state: in a salt it's usually smaller, and in an alloy it also counts how the atoms share the space.", "Our own script averages the atoms' charges, and gives any maximum of the density on a bond between two like atoms of a non-metal or metalloid to those atoms.", "The values leave out spin–orbit coupling.", "The remaining notes are on the crystal's structure and ground state.", "The gap of a halide in r²SCAN+rVV10 is typically 25 to 35% too narrow, by our tests.", "With spin–orbit coupling a gap in r²SCAN+rVV10 is usually too narrow, so it needn't be nearer the real one than the gap without."], "structure": {"cell": {"a": 8.084, "b": 14.149, "c": 7.622, "beta": 110.82}, "sites": [["Rb", "2a", 0, 0, 0], ["Na", "2a", 0, 0.3366, 0], ["Na", "2b", 0, 0.8466, 0.5], ["Y", "2a", 0, 0.6651, 0], ["I", "4c", 0.2104, 0.5065, 0.2604], ["I", "4c", 0.2251, 0.6836, 0.7571], ["I", "4c", 0.2512, 0.8082, 0.2583]], "relaxed_in": "r²SCAN+rVV10", "starting_structure": "a calculated one, made by putting other elements into a structure from the Materials Project or the Crystallography Open Database and relaxing it with the learned potential PET-OMat"}, "values": {"mean_charges_e": {"Rb": 0.81, "Na": 0.87, "Y": 1.99, "I": -0.76}, "mean_basin_volumes_Å3": {"Rb": 28.5, "Na": 10.5, "Y": 16.1, "I": 55.7}}, "ground_state": {"method": "r²SCAN+rVV10", "program": "our DFT code", "energy_above_hull_meV_per_atom": 43, "magnetic_order": "none"}, "run_times": {"this_property": ["Our DFT code, r²SCAN+rVV10 single point with Bader charges (10 atoms, 108 k-points): 13 s on 16 vCPUs (AMD EPYC)."]}}